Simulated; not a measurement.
{"formula": "W6PCl17", "space_group": "C2", "property": "piezoelectric response", "method": {"name": "r²SCAN+U+rVV10 (U = 3 eV on W), from the Berry phases and stresses of strained cells, the Born charges and the vibrations at Γ, at 0 K, with those charges from Berry phases, and with the electronic permittivity in PBEsol+U (U = 6.2 eV on W), in its magnetic order and averaged over that order's domains", "program": "dft", "known_error": "In our tests of r²SCAN on three crystals like wurtzite, d₃₃ was 2 to 20% from the measured one, and a soft crystal's coefficients, or those whose electrons' and atoms' parts largely cancel, can be much further off; none of those tests was on a magnet."}, "notes": ["The coefficients are the independent ones of one structural domain, in Voigt's notation, with x along a and y in the plane of a and b. e is for a held strain, and d for a free crystal. Both change sign in the inverted crystal.", "The values leave out spin–orbit coupling.", "The remaining notes are on the crystal's structure and ground state.", "The crystal's structure is within 0.1 Å of space group Imm2.", "The magnetic orders were compared without spin–orbit coupling, which is strong on W, and can change which is lowest.", "r²SCAN+U+rVV10 can choose the wrong magnetic order, or give one to a crystal that really has none.", "With a U, an order of the d orbitals can distort a crystal far more than it really does."], "caution": "Some of these results are doubtful; see the notes after them.", "values": {"largest_longitudinal_e_C_per_m2": 0.14, "largest_longitudinal_d_pC_per_N": 5.0, "largest_shear_d_pC_per_N": 9.3, "size_of_hydrostatic_d_pC_per_N": 5.4, "largest_longitudinal_g_mV_m_per_N": 89.3, "largest_thickness_coupling_k2_percent": 1.3, "largest_shear_thickness_coupling_k2_percent": 1.4, "largest_clamped_film_e31f_C_per_m2": 0.06, "largest_harvesting_figure_GPa": 0.05, "e_C_per_m2": {"e14": 0.01, "e16": 0.09, "e21": 0.07, "e22": 0.13, "e23": 0.07, "e25": 0.0, "e34": 0.05, "e36": 0.04}, "d_pC_per_N": {"d14": -0.7, "d16": 8.7, "d21": 1.1, "d22": 3.8, "d23": 0.5, "d25": 0.0, "d34": 6.5, "d36": 3.1}, "elastic_constants_GPa": {"C11": 29.9, "C12": 8.6, "C13": 7.5, "C22": 30.4, "C23": 11.2, "C33": 34.2, "C44": 7.0, "C55": 11.8, "C66": 10.4, "C15": 3.2, "C25": -1.5, "C35": -4.3, "C46": 1.9}}, "structure": {"cell": {"a": 17.694, "b": 9.91, "c": 7.013, "beta": 113.08}, "sites": [["W", "4c", 0.0003, 0, 0.2308], ["W", "4c", 0.0871, 0.4127, 0.088], ["W", "4c", 0.1509, 0.1382, 0.1486], ["P", "2a", 0, 0.1921, 0], ["Cl", "2a", 0, 0.816, 0], ["Cl", "2b", 0, 0.1617, 0.5], ["Cl", "2b", 0, 0.8321, 0.5], ["Cl", "4c", 0.0005, 0.5162, 0.7531], ["Cl", "4c", 0.1477, 0.9683, 0.3961], ["Cl", "4c", 0.1479, 0.9699, 0.8978], ["Cl", "4c", 0.1682, 0.3054, 0.42], ["Cl", "4c", 0.1684, 0.3078, 0.9147], ["Cl", "4c", 0.1726, 0.6023, 0.1712], ["Cl", "4c", 0.2075, 0.6198, 0.7059]], "relaxed_in": "r²SCAN+U+rVV10 (U = 3 eV on W)", "starting_structure": "a calculated one from the Materials Project"}, "ground_state": {"method": "r²SCAN+U+rVV10", "program": "dft", "energy_above_hull_meV_per_atom": 137, "magnetic_order": "antiferromagnetic"}, "notes_on_the_results": {"notes": ["Perturbation theory here doesn't take r²SCAN with spin, so the electronic permittivity, on which k² and g rest in part, is PBEsol+U's. HSE06 gave no electronic permittivity. One of its runs stopped before its end. So PBEsol stood in for HSE06, with a U of 6.2 eV on W. In our tests PBEsol+U's value was 8 to 34% above HSE06's in seven magnets, and 81% in one with a narrow gap, so it doesn't compare well with another crystal's in HSE06.", "The longitudinal e is largest in size along (x, y, z) = (0.54, 0.79, 0.28), at +0.14 C/m². Of that, −0.07 comes from the electrons with the atoms held, and +0.21 from the atoms' shifts.", "A plate's most nearly longitudinal thickness vibration has a coupling k² of up to 1.3%, with the plate's normal along (x, y, z) = (0.43, 0.88, 0.21). Along it, the static permittivity with the cell held is 5.9, and the stiffness against stretching is 31 GPa. A shear thickness vibration's k² is up to 1.4%, with the normal along (x, y, z) = (0.89, 0.00, 0.45). Its motion is along (x, y, z) = (0.00, 1.00, 0.00), with an e of 0.10 C/m² in size and a stiffness at zero field of 11.2 GPa. The static permittivity along that normal is 7.9.", "In a film that its substrate holds in the plane, the transverse coefficient e₃₁,f, which is the charge on its faces for a stretch in the plane, is up to 0.06 C/m² in size, with the film's normal along (x, y, z) = (0.63, 0.51, 0.59). With that normal, e₃₁,f is −0.06 C/m² for a stretch along (x, y, z) = (−0.56, 0.82, −0.11), against +0.01 for one across that. Of the −0.06, −0.01 comes from the electrons with the atoms held, and −0.05 from the atoms' shifts. The harvesting figure e₃₁,f²/ε is under 0.1 GPa.", "In size, the largest longitudinal d is 5.0 pC/N, along (x, y, z) = (0.64, 0.72, 0.25). The largest voltage coefficient g of a plate with electrodes on its faces, which is d over the free crystal's permittivity, both along its normal, is 89.3 mV m/N, along (x, y, z) = (0.57, 0.82, 0.00). The largest shear coefficient of any cut is 9.3 pC/N in size, with the field along (x, y, z) = (0.91, 0.00, 0.41), and the shear in a plane that contains the field. The hydrostatic coefficient, which is the polarisation that an equal pressure on all sides gives, is 5.4 pC/N in size. For a field along the polar axis, in whichever sense gives the larger result, the least of the three principal strain coefficients is 0.5 pC/N. That is no further from zero than its error of 0.8 pC/N, so its sign isn't settled.", "For comparison, the crystal was relaxed again and calculated wholly in PBEsol, with a U of 6.2 eV on W, without dispersion forces. Its volume there is 15.9% larger. Its gap on the k-mesh is then 1.14 eV. That gives a largest longitudinal e of 0.11 C/m² and d of 23.1 pC/N, though a small error in the forces would change that d by more than a quarter. That relaxation, and any run in PBEsol with phonons or Berry phases, count in this record's times, but not in its values.", "The remaining notes are on the crystal's structure and ground state.", "The crystal's relaxation began in space group Imm2 with 24 atoms in the primitive cell, and didn't keep that symmetry.", "The lowest calculated mixture of competing phases rests on the fitted energy of W, with which that metal's compounds are usually off by 0.1 eV for each of its atoms, and seldom by over 0.3. Alloys and other metal-rich compounds of W are left out in r²SCAN+U+rVV10, and one of them might lower the mixture.", "A U works against bonds between atoms of Mo or W, and favours moments in their place. In this crystal, atoms of Mo or W have moments, and their polyhedra share edges or faces. Not all such neighbours really bond. But if these do, their moments, their couplings and the gap may be false, and a form with shorter bonds may be more stable.", "The gap in r²SCAN+U+rVV10 may be too narrow, but a U on Mo or W can also open a gap in a crystal that is really a metal."]}, "run_times": {"this_property": ["r²SCAN+U+rVV10 finite-difference Γ-point phonons with their ground state (48 atoms, 24 k-points, spin-polarised): 87 min on 16 vCPUs (AMD EPYC).", "r²SCAN+U+rVV10 single point with Berry-phase polarisation, 158 runs (48 atoms, 48 k-points, spin-polarised): 93 s to 3.6 min each on 16 vCPUs, summing to 6.7 h.", "HSE06 single point, unfinished (48 atoms, 12 k-points, spin-polarised): 20 h on 16 vCPUs (AMD EPYC).", "PBEsol+U single point, 3 runs (48 atoms, spin-polarised): from 22 s (12 k-points) to 57 s (48 k-points) on 16 vCPUs (AMD EPYC), summing to 1.7 min.", "PBEsol+U search for the lowest filling of the orbitals (48 atoms, 4 k-points, spin-polarised, light settings): 2.1 min on 16 vCPUs (AMD EPYC).", "PBEsol+U single point with band energies, 5 runs (48 atoms, spin-polarised): from 98 s (32 k-points, bands at 15 k-points) to 3.2 min (48 k-points, bands at 91 k-points) on 16 vCPUs (AMD EPYC), summing to 12 min.", "PBEsol+U DFPT permittivity and Born charges with their ground state (48 atoms, 24 k-points, further k-points of its own for the field's response, spin-polarised): 7.7 min on 16 vCPUs (AMD EPYC).", "PBEsol+U relaxation, 2 runs (48 atoms, spin-polarised): 70 s (32 k-points, 2 steps) and 2.0 min (18 k-points, 11 steps) on 16 vCPUs (AMD EPYC).", "PBEsol+U DFPT Γ-point phonons, permittivity and Born charges with their ground state (48 atoms, 3×3×3 k-mesh, further k-points of its own for the field's response, spin-polarised): 81 min on 16 vCPUs (AMD EPYC).", "PBEsol+U single point with Berry-phase polarisation, 13 runs (48 atoms, 36 k-points, spin-polarised): 79 s to 3.9 min each on 16 vCPUs, summing to 25 min.", "Together these used 486 vCPU-hours."]}}